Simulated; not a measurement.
{"formula": "NdMn6Ge6", "space_group": "P6/mmm", "property": "Bader charges", "method": {"name": "r²SCAN, with Bader's analysis of the density", "program": "our DFT code", "known_error": "In our tests on ten compounds of lanthanides with 4f in the core, our DFT code's charge on the lanthanide was 0.03 to 0.08 e higher than VASP's, and no other element's differed by more."}, "notes": ["Sites are numbered by element in the order of the structure's list, and are given only where an element's atoms differ by 0.05 e or more.", "A Bader charge is not an oxidation state: in a salt it's usually smaller, and in an alloy it also counts how the atoms share the space.", "Our own script averages the atoms' charges, and gives any maximum of the density on a bond between two like atoms of a non-metal or metalloid to those atoms.", "Electrons between the atoms, as in an electride, count as an atom's unless the density has a maximum there.", "The remaining notes are on the crystal's structure and ground state.", "Nd is calculated as trivalent, with its 4f electrons held in the core, so their moment and levels are left out. Its PAW file is pslibrary's, regenerated with an added f projector that was set by agreement with VASP.", "r²SCAN can give a metal moments that are too large, or that the real one lacks, and can choose the wrong order."], "caution": "The crystal's structure or ground state is in some doubt; see the notes after the results.", "structure": {"cell": {"a": 5.229, "c": 8.199}, "sites": [["Nd", "1a", 0, 0, 0], ["Mn", "6i", 0.5, 0, 0.2532], ["Ge", "2c", "1/3", "2/3", 0], ["Ge", "2d", "1/3", "2/3", 0.5], ["Ge", "2e", 0, 0, 0.3476]], "relaxed_in": "r²SCAN", "starting_structure": "a calculated one from the Materials Project"}, "values": {"mean_charges_e": {"Nd": 1.41, "Mn": 0.28, "Ge": -0.51}, "charges_of_unlike_sites_e": {"Ge1": -0.79, "Ge2": -0.32, "Ge3": -0.42}, "mean_basin_volumes_Å3": {"Nd": 17.3, "Mn": 12.0, "Ge": 17.5}}, "ground_state": {"method": "r²SCAN", "program": "our DFT code", "energy_above_hull_meV_per_atom": 90, "magnetic_order_without_4f_moments": "antiferromagnetic", "kind_of_order_is_decided_in_this_method": false}, "notes_on_the_results": {"notes": ["The remaining notes are on the crystal's structure and ground state.", "The magnetic order is undecided, since the lowest states are too close to rank with confidence."]}, "run_times": {"this_property": ["Our DFT code, r²SCAN single point with Bader charges (26 atoms, 300 k-points, spin-polarised): 57 s on 16 vCPUs (AMD EPYC)."]}}